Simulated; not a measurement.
{"material": "perovskite SrTiO₃ with 2 Gd for Sr and 1 Sr vacancy in 8 formula units, in the lowest arrangement found, stress-free", "wanted": "its permittivity, soft modes and gap, as a capacitor's dielectric", "series": ["perovskite SrTiO₃ with 2 M for Sr and 1 Sr vacancy in 8 formula units, in the lowest arrangement found, stress-free: M changes", "perovskite SrTiO₃ with n times 2 Gd for Sr and 1 Sr vacancy, in the lowest arrangement found, stress-free: the share changes", "perovskite ATiO₃ with 2 Gd for A and 1 A vacancy in 8 formula units, in the lowest arrangement found, stress-free: A changes", "perovskite SrMO₃ with 2 Gd for Sr and 1 Sr vacancy in 8 formula units, in the lowest arrangement found, stress-free: M changes"], "method": "Plane-wave PAW DFT in VASP 6.6.1 (a patched build, r10), at 0 K and without spin, in a neutral periodic cell, Sr₅Gd₂Ti₈O₂₄. It has a cutoff of 600 eV, mostly the GW potentials, a correction for Pulay stress, and 8 k-points, moved a quarter of a step off Γ. The 4f shell of Gd is held in the core. The learned potential PET-MAD relaxed all 6 distinct arrangements of the added and missing atoms. It then searched for distortions from 190 shaken starts, and PBEsol relaxed its lowest 6 minima and went on from the lowest. The arrangements had two searches, of which the second and longer favoured symmetric ones, and replaced the first only if PBEsol put it 3 meV per formula unit lower. Each functional relaxed the atoms and the lattice itself, and went on downhill wherever a vibration at Γ was unstable, alone or with a strain, whose stiffness was taken from the learned potential. So only distortions with this cell's period were tried. Force constants are by central differences: along all 114 directions in PBEsol, and along the soft and polar ones (16 in r²SCAN+rVV10 and 16 in the LDA) in the others, with PBEsol's between the rest. Optical permittivities and Born charges are by perturbation theory, which VASP doesn't have for meta-GGAs. So each permittivity that is labelled r²SCAN+rVV10 has that functional's structure and forces, but PBEsol's optical part and Born charges on that structure. For fields of 1 MV/cm, the atoms are relaxed at fixed strain under the field's forces on their zero-field Born charges, with the symmetry that the field leaves. Gaps are on a finer mesh through Γ. A hybrid's is for the r²SCAN+rVV10 structure, as PBEsol's gap there plus the hybrid's change from it on a coarse mesh. The dielectric-dependent hybrid is PBE0 with its share of exact exchange set to 1 over PBEsol's mean optical permittivity there.", "definitions": "Permittivities are relative and at fixed strain, for one domain with classical ions at 0 K, and have no part from moving walls, hopping defects or carriers. a, b and c are the conventional axes of the ideal perovskite structure, as this cell deforms them. Where it shears them, values along a, b and c are along the three perpendicular directions that lie nearest to them. A mean is a third of the trace. A numerical range is for every force constant being 0.1 eV/Å² stiffer or softer, and a permittivity is given as over a value where a direction that carries a dipole is too flat to resolve. The permittivity between two fields is the change in electric displacement over the change in field, each applied to the relaxed cell. An axis's soft mode is the lowest transverse vibration that gives at least a tenth of the ions' permittivity along it, or else the one that gives most. Where several give about a tenth, a slight change in the forces can change which that is. A negative frequency is an imaginary one. A polar distortion is one that allows a polarisation which the ions on their ideal sites wouldn't, and may be only a dopant's off-centring. Shifts are from the nearest ideal sites, less the anions' mean shift. Their polarisation has no part from the electrons, and includes that of the atoms that move around a dopant or vacancy, which isn't ferroelectricity. Space groups hold within 0.012 Å, and coordinations are Hoppe's effective ones. A cell's framework is the bonds of the cations on Ti's sites, up to 1.3 times each one's mean length. The cell counts as its phase while it keeps most of the ideal framework's bonds, gains few others, and keeps roughly its shape, so it may be tilted, distorted, or rebuilt around a dopant.", "known_errors": ["Against measurements, where the first method is judged by marks that were set beforehand. In these checks alone, a cell with any polar distortion counts as having a 1/ε of 0, since none of the measured crystals is ferroelectric.", "1/ε of titanates and KTaO₃ at room temperature, in r²SCAN+rVV10, PBEsol and the LDA: 5 values are off by a mean 46%, 61% and 32%, or with signs −43%, −61% and −12% (mark 20%). That misses. Scored again afterwards, with each polar cell's own permittivity: 5 values are off by a mean 36%, 42% and 32%, or with signs −33%, −41% and −12%.", "1/ε of rutile, titanates and BaZrO₃ under 50 K, in r²SCAN+rVV10, PBEsol and the LDA: 6 values are off by a mean 32%, 49% and 31%, or with signs −27%, −49% and −2.7% (mark 20%). That misses.", "1/ε between undoped oxides or their axes, in r²SCAN+rVV10, PBEsol and the LDA: 20 changes are off by 23%, 24% and 26% of their mean size (mark 50%); the sign is right in 20, 20 and 20 of 20 (mark 80%). That passes. Scored again afterwards, with each polar cell's own permittivity: 20 changes are off by 24%, 26% and 26% of their mean size; the sign is right in 20, 19 and 20 of 20.", "1/ε with doping or alloying, in rutile, perovskites and MgO, where Al in rutile has only a sign, in r²SCAN+rVV10, PBEsol and the LDA: 7 changes are off by 132%, 122% and 136% of their mean size (mark 50%); the sign is right in 8, 5 and 7 of 10 (mark 80%). That misses. Scored again afterwards, with each polar cell's own permittivity: 7 changes are off by 62%, 72% and 63% of their mean size; the sign is right in 8, 6 and 7 of 10.", "Whether a crystal, alloy or strained film is ferroelectric when cold, in r²SCAN+rVV10, PBEsol and the LDA: it's right in 17, 15 and 17 of 19 (mark 80%). That passes.", "SrTiO₃'s permittivity between ±1 MV/cm at room temperature, from a fit that is probably extrapolated, and which of two directions in rutile a field lowers more, in r²SCAN+rVV10, PBEsol and the LDA: 1 value is off by 39%, 54% and 17%, or with signs 39%, 54% and 17% (mark 30%); the sign is right in 1, 1 and 1 of 1 (mark 100%). That misses.", "Undoped oxides' soft modes at room temperature, in r²SCAN+rVV10, PBEsol and the LDA: 11 values are off by a mean 17%, 27% and 15%, or with signs −14%, −27% and −9% (mark 15%). That misses.", "Undoped oxides' lattice constants at room temperature, in r²SCAN+rVV10, PBEsol and the LDA: 12 values are off by a mean 0.2%, 0.3% and 1.2%, or with signs −0.2%, −0.3% and −1.2% (mark 0.5%). That passes.", "Undoped oxides' optical permittivity, which for the first method is PBEsol's on its structure, in r²SCAN+rVV10, PBEsol and the LDA: 7 values are off by a mean 15%, 16% and 15%, or with signs 15%, 16% and 15% (mark 10%). That misses.", "Undoped oxides' gaps, mostly optical ones, in HSE06, the dielectric-dependent hybrid, r²SCAN+rVV10, PBEsol and the LDA: 18 values are off by a mean 8%, 6%, 29%, 42% and 40%, or with signs −2.6%, 3.0%, −29%, −42% and −40% (mark 10%); 11 changes are off by 38%, 20%, 38%, 48% and 43% of their mean size (mark 50%); the sign is right in 10, 11, 10, 9 and 10 of 11 (mark 80%). That passes.", "Undoped SrTiO₃ is slightly ferroelectric here in r²SCAN+rVV10 and PBEsol, but not in the LDA, so a change that undoes this can raise its permittivity. The real crystal isn't polar even when cold, because of its ions' quantum motion, which is left out here.", "A ferroelectric cell's permittivity is that of one frozen domain. So a dopant or strain that makes it more polar can lower it here, and yet raise it at room temperature, by bringing the Curie point nearer. No such permittivity has a check against measurements.", "A finer k-mesh moved a soft mode's force constant by up to 0.1 eV/Å² in rutile, anatase and SrTiO₃, which is about 3% of a permittivity of 100, and 30% of one of 1,000. Equivalent axes can differ by as much. Four cases were repeated whole on finer meshes, which moved their gaps by under 1%.", "In the first 63 repeats in Quantum ESPRESSO, with other potentials, PBEsol's 1/ε differed by a median 3%. Soft crystals differed more: KTaO₃'s permittivity was about 330 here and 2,500 there, and BaO's 109 and 75.", "A doped cell is one arrangement, and not an average over them. So the arrangement, and the cell's shape, can decide the sign of a change, and of a trend with the share.", "The learned potential slightly favours polar forms. Of the first 135 cells that were searched again from another seed, two ended lower, by 1 and 4 meV per formula unit. "], "doubts": ["Some of these results are doubtful; see the notes after them."], "static_permittivity_along_a_b_c": {"r²SCAN+rVV10": [25.6, 86.4, 90.6], "PBEsol": [24.8, 85.4, 91.0], "LDA": [27.8, 79.9, 84.0]}, "mean_static_permittivity": {"r²SCAN+rVV10": 67.5, "PBEsol": 67.1, "LDA": 63.9}, "optical_permittivity_along_a_b_c": {"PBEsol on the r²SCAN+rVV10 structure": [5.26, 6.11, 6.12], "PBEsol": [5.21, 6.06, 6.08], "LDA": [5.39, 6.19, 6.21]}, "along c (the most polarisable axis in PBEsol)": {"static_permittivity's_numerical_range": {"r²SCAN+rVV10": [87.4, 94.2], "PBEsol": [87.5, 94.9], "LDA": [81.2, 87.0]}, "permittivity_between_fields_of_±1_MV_per_cm": {"r²SCAN+rVV10": 86.7, "PBEsol": 85.4, "LDA": 81.1}, "polarisation_gained_in_each_field_uC_per_cm2": {"r²SCAN+rVV10": [7.59, 7.59], "PBEsol": [7.47, 7.47], "LDA": [7.09, 7.09]}, "energy_stored_in_each_field_J_per_cm3": {"r²SCAN+rVV10": [3.72, 3.72], "PBEsol": [3.59, 3.59], "LDA": [3.48, 3.48]}}, "soft_mode_along_a_b_c_per_cm": {"r²SCAN+rVV10": [143, 98, 98], "PBEsol": [138, 90, 91], "LDA": [144, 95, 97]}, "its_share_of_the_ions'_permittivity": {"r²SCAN+rVV10": [0.17, 0.23, 0.23], "PBEsol": [0.17, 0.23, 0.24], "LDA": [0.18, 0.22, 0.21]}, "the_cell's_lowest_and_highest_optical_vibration_per_cm": {"PBEsol": [48, 820]}, "gap_eV": {"r²SCAN+rVV10": 2.31, "PBEsol": 1.92, "LDA": 1.89, "HSE06": 3.46, "dielectric-dependent hybrid": 3.48}, "dielectric-dependent_hybrid's_share_of_exact_exchange": 0.172, "space_group": {"r²SCAN+rVV10": "Pmm2, with a polar distortion", "PBEsol": "Pmm2, with a polar distortion", "LDA": "Pmm2, with a polar distortion"}, "a_b_c_A": {"r²SCAN+rVV10": [3.963, 3.846, 3.846], "PBEsol": [3.973, 3.835, 3.836], "LDA": [3.902, 3.81, 3.81]}, "angles_deg": {"r²SCAN+rVV10": [90.0, 90.0, 90.0], "PBEsol": [90.0, 90.0, 90.0], "LDA": [90.0, 90.0, 90.0]}, "volume_per_formula_unit_A3": {"r²SCAN+rVV10": 58.62, "PBEsol": 58.44, "LDA": 56.65}, "mean_polar_shift_of_Ti_along_a_b_c_A": {"r²SCAN+rVV10": [-0.182, 0.0, 0.0], "PBEsol": [-0.195, 0.0, 0.0], "LDA": [-0.161, 0.0, 0.0]}, "polarisation_of_the_ions'_shifts_by_formal_charges_uC_per_cm2": {"r²SCAN+rVV10": 37.1, "PBEsol": 39.9, "LDA": 35.2}, "mean_angle_at_the_anions_that_join_octahedra_deg": {"r²SCAN+rVV10": 162.0, "PBEsol": 161.2, "LDA": 162.0}, "what_explains_them_in_r²SCAN+rVV10": {"by_element": {"Sr": {"mean_bond_A": 2.695, "shortest_bond_A": 2.479, "coordination": 10.7, "largest_shift_A": 0.13, "mean_PBEsol_born_charge_along_a_b_c_e": [2.69, 2.51, 2.53]}, "Gd": {"mean_bond_A": 2.409, "shortest_bond_A": 2.386, "coordination": 8.0, "largest_shift_A": 0.7, "mean_PBEsol_born_charge_along_a_b_c_e": [3.54, 4.1, 4.08]}, "Ti": {"mean_bond_A": 1.928, "shortest_bond_A": 1.825, "coordination": 5.3, "largest_shift_A": 0.22, "mean_PBEsol_born_charge_along_a_b_c_e": [5.33, 6.85, 6.86]}, "O": {"largest_shift_A": 0.42, "mean_PBEsol_born_charge_along_a_b_c_e": [-2.63, -3.15, -3.15]}}, "framework's_bonds": {"ideal": 48, "lost": 0, "new": 0}, "valence_edge": {"over_the_mean_potential_at_the_oxygen_cores_eV": 122.4, "elements'_shares": {"O": 0.97}}, "conduction_edge": {"over_the_mean_potential_at_the_oxygen_cores_eV": 124.71, "elements'_shares": {"Ti": 0.95}}}, "changes": {"from": "perovskite SrTiO₃, stress-free", "1000 over the mean static permittivity": {"r²SCAN+rVV10": 13.3, "PBEsol": 11.8, "LDA": 14.1, "methods_agree_on_the_sign": "yes"}, "the permittivity between fields of ±1 MV/cm along the most polarisable axis": {"r²SCAN+rVV10": -152.3, "PBEsol": -181.6, "LDA": -113.9, "methods_agree_on_the_sign": "yes"}, "the gap, in eV": {"r²SCAN+rVV10": -0.07, "PBEsol": -0.2, "LDA": -0.09, "HSE06": -0.03, "dielectric-dependent hybrid": 0.06, "methods_agree_on_the_sign": "no"}}, "r²SCAN+rVV10_structure": {"cell_A": [[7.927, 0.0, 0.0], [0.0, 7.691, 0.0], [0.0, 0.0, 7.692]], "fractional_positions": {"Sr": "0.0018 0.0000 0.5000; 0.9942 0.5000 0.0000; 0.5025 0.0000 0.5000; 0.4978 0.5000 0.0000; 0.4951 0.5000 0.5000", "Gd": "0.9286 0.5000 0.5000; 0.4220 0.0000 0.0000", "Ti": "0.2341 0.2547 0.2545; 0.2341 0.2547 0.7455; 0.2341 0.7453 0.2545; 0.2341 0.7453 0.7455; 0.7413 0.2385 0.2387; 0.7413 0.2385 0.7613; 0.7413 0.7615 0.2387; 0.7413 0.7615 0.7613", "O": "0.2406 0.2531 0.0000; 0.0086 0.2877 0.2893; 0.2407 0.0000 0.2483; 0.2879 0.2442 0.5000; 0.0086 0.2877 0.7107; 0.2407 0.0000 0.7517; 0.2406 0.7469 0.0000; 0.0086 0.7123 0.2893; 0.2875 0.5000 0.2491; 0.2879 0.7558 0.5000; 0.0086 0.7123 0.7107; 0.2875 0.5000 0.7509; 0.7853 0.2547 0.0000; 0.5105 0.2145 0.2130; 0.7799 0.0000 0.2729; 0.7318 0.2652 0.5000; 0.5105 0.2145 0.7870; 0.7799 0.0000 0.7271; 0.7853 0.7453 0.0000; 0.5105 0.7855 0.2130; 0.7362 0.5000 0.2499; 0.7318 0.7348 0.5000; 0.5105 0.7855 0.7870; 0.7362 0.5000 0.7501"}}, "notes_on_the_results": {"doubts": ["In r²SCAN+rVV10, PBEsol and the LDA the cell is polar, so its permittivity may be a frozen ferroelectric's, and far from that at room temperature."]}, "run_times": ["a search with the learned potential PET-MAD (39 atoms): 354 s on 16 vCPUs (AMD EPYC).", "a search with the learned potential PET-MAD (39 atoms): 266 s on 32 vCPUs (Intel Xeon).", "PBEsol relaxation in VASP, 9 runs (39 atoms): 272 to 1,237 s each on 32 vCPUs (AMD EPYC, Intel Xeon).", "PBEsol forces on displaced atoms in VASP, 4 runs (39 atoms): 1,240 to 2,118 s each on 32 vCPUs (AMD EPYC, Intel Xeon).", "r²SCAN+rVV10 relaxation in VASP (39 atoms): 1,778 s on 32 vCPUs (AMD EPYC).", "PBEsol permittivity and Born charges by perturbation theory in VASP, 2 runs (39 atoms): 1,909 to 1,982 s each on 32 vCPUs (AMD EPYC, Intel Xeon).", "r²SCAN+rVV10 forces on displaced atoms in VASP, 3 runs (39 atoms): 1,068 to 1,932 s each on 32 vCPUs (AMD EPYC, Intel Xeon).", "r²SCAN+rVV10 relaxation under constant forces in VASP, 2 runs (39 atoms): 938 to 1,301 s each on 32 vCPUs (AMD EPYC, Intel Xeon).", "r²SCAN+rVV10 levels on a fine mesh in VASP (39 atoms): 817 s on 32 vCPUs (AMD EPYC).", "PBEsol relaxation under constant forces in VASP (39 atoms): 297 s on 32 vCPUs (AMD EPYC).", "PBEsol levels on a fine mesh in VASP, 2 runs (39 atoms): 444 to 835 s each on 32 vCPUs (AMD EPYC, Intel Xeon).", "LDA relaxation in VASP (39 atoms): 575 s on 32 vCPUs (AMD EPYC).", "LDA forces on displaced atoms in VASP (39 atoms): 1,349 s on 32 vCPUs (AMD EPYC).", "LDA permittivity and Born charges by perturbation theory in VASP (39 atoms): 1,818 s on 32 vCPUs (AMD EPYC).", "LDA relaxation under constant forces in VASP (39 atoms): 356 s on 32 vCPUs (AMD EPYC).", "LDA levels on a fine mesh in VASP (39 atoms): 1,696 s on 32 vCPUs (AMD EPYC).", "HSE06 single point in VASP (39 atoms): 776 s on 32 vCPUs (AMD EPYC).", "dielectric-dependent hybrid single point in VASP (39 atoms): 1,184 s on 32 vCPUs (AMD EPYC)."]}